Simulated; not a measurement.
{"reaction": "BCl2(NEtMe) → BHCl2 + MeN=CHMe", "what": "β-Hydride elimination from NEtMe in dichloro(ethylmethylamino)borane, in the gas", "ligands": {"NEtMe": "ethylmethylamido"}, "about": "Each species is calculated as one uncharged molecule in vacuum, in its lowest form found, whatever its form in a real solid, liquid or vapour. Molecules are chosen to fill series, and some have never been made.", "series": ["β-Hydride elimination from NEtMe in MCl2(NEtMe), in the gas", "β-Hydride elimination from X in BCl2X, in the gas", "β-Hydride elimination from NEtMe in B(NEtMe)Z2, in the gas"], "method": {"program": "The DFT code, in Gaussian basis sets, with all electrons and scalar relativity (X2C).", "structures": "Shapes, conformers and spins were searched with the learned potential OrbMol-v2. The lowest few of each spin were then relaxed in PBE0-D3(BJ), which also gave the harmonic vibrations. That used x2c-TZVPPall on C and H, and the energies' basis on other atoms.", "energies": "Single points on those structures, each with a search for lower electronic states, in x2c-TZVPPall (quadruple zeta from K on) with added diffuse functions, and with no counterpoise correction. Open shells are unrestricted, and so is a singlet where that lowers it. Each species has the spin that is lowest in ωB97M-V, which is the main method. ωB97M(2) is a double hybrid.", "CCSD(T)": "On restricted Hartree–Fock orbitals, in x2c-TZVPPall, plus MP2's change on going to x2c-QZVPPall with added diffuse functions. Hf to Hg instead have cc-pwCVTZ-PP and cc-pwCVQZ-PP, with core potentials. The valence is correlated, with any shells just under it, and the rest is frozen. It isn't extrapolated to a complete basis.", "thermal_terms": "An ideal gas at 1 bar, of rigid rotors with PBE0-D3(BJ)'s unscaled harmonic vibrations. The entropy of modes under about 100 cm⁻¹ is damped by Grimme's formula. Only one conformer counts, so entropies and free energies of floppy molecules are rough. All the methods share these terms, and the spin–orbit shift.", "charges_and_bond_orders": "Intrinsic charges and spin populations come from the DFT code's own form of intrinsic atomic orbitals, and bond orders are Wiberg–Mayer indices in similar orbitals.", "spin_orbit_coupling": "Only degenerate radicals' first-order lowering is counted, from their PBE0 orbitals, or for a free atom from the DFT code's built-in PBE atom."}, "check_against_measurements": "This kind of step is unchecked, as the check had no such case. On 16 measured enthalpies of reductive elimination (of H2, CH4, SiH4 or a halogen, mostly from groups 13 and 14), ωB97M-V is off by a mean of 11 kJ/mol (3.7%), and passes the marks that were set beforehand.", "check_of_the_search": "Of 139 random reactions that were searched again, with 2.5 times the effort and other random starts, 0 of 263 species and 2 of 32 saddles came out over 4 kJ/mol lower. The largest fall in a barrier was 41 kJ/mol (13%). The reaction enthalpies moved by a mean of 0.1 kJ/mol (0.04%). That leaves out 1 whose repeat hadn't ended.", "products_less_reactants": {"enthalpy_at_298_K_kJ_per_mol": {"ωB97M-V": 211.4, "PBE0-D3(BJ)": 219.2, "r²SCAN-D4": 209.6, "ωB97M(2)": 212.9, "CCSD(T)": 209.2}, "agreement": "The 5 values agree on its sign. They span 10 kJ/mol, or 5% of ωB97M-V's.", "its_parts_kJ_per_mol": {"ωB97M-V electronic energy": 229.6, "spin–orbit shift": 0.0, "PBE0-D3(BJ) zero-point energy": -20.6, "heating to 298 K": 2.4}, "PBE0-D3(BJ)_entropy_at_298_K_J_per_mol_K": 171, "ωB97M-V_Gibbs_energy_at_1_bar_kJ_per_mol": {"298 K": 160, "500 K": 124, "700 K": 88}, "D3(BJ)_dispersion's_part_of_PBE0's_value_kJ_per_mol": 14.4}, "barrier": {"path": "One step, in the reactant's spin, in which a hydrogen moves from the ligand's β carbon to the centre, through a four-membered ring. No other mechanism was searched, and one may be faster.", "search": "It's the lowest found in 16 tries with the learned potential OrbMol-v2, refined in PBE0-D3(BJ). Only the potential's own saddle, which lies close by, was followed downhill to both sides.", "check_against_measurements": "This reaction counts as unchecked, as the check had too few cases like it. A check on 9 measured activation energies (of β-hydride elimination from alkyls of B, Al and Ga, and of the decay of SiH4, Si2H6 and GeH4) missed its marks, as only 5 gave a saddle in PBE0. With ωB97M-V added for such saddles, 9 of the same cases give one, and ωB97M-V is off by a mean of 10 kJ/mol (6.3%), and most on Si2H6, whose saddle lies under its products. Its changes between like molecules are 83% off, and too few are clear for a verdict.", "from_the_separate_reactants_to_the_saddle_without_tunnelling": {"enthalpy_at_298_K_kJ_per_mol": {"ωB97M-V": 241.9, "PBE0-D3(BJ)": 235.9, "r²SCAN-D4": 230.9, "ωB97M(2)": 248.1, "CCSD(T)": 249.8}, "agreement": "The 5 values agree on its sign. They span 19 kJ/mol, or 8% of ωB97M-V's.", "its_parts_kJ_per_mol": {"ωB97M-V electronic energy": 256.6, "spin–orbit shift": 0.0, "PBE0-D3(BJ) zero-point energy": -13.8, "heating to 298 K": -0.8}, "PBE0-D3(BJ)_entropy_at_298_K_J_per_mol_K": -6, "ωB97M-V_Gibbs_energy_at_1_bar_kJ_per_mol": {"298 K": 244, "500 K": 244, "700 K": 245}, "D3(BJ)_dispersion's_part_of_PBE0's_value_kJ_per_mol": -1.3}, "saddle_in_PBE0-D3(BJ)": {"imaginary_wavenumber_cm⁻¹": 448, "breaking": [{"bond": "C–H", "length_Å": 1.769, "order": 0.16}, {"bond": "B–N", "length_Å": 1.587, "order": 0.72}], "forming": [{"bond": "B–H", "length_Å": 1.27, "order": 0.69}], "moving_hydrogen's_intrinsic_charge_e": 0.05, "centre's_intrinsic_charge_e": 0.05, "atoms_Å": "B 0.000 0.000 0.000; Cl -0.603 -1.466 0.890; Cl -0.278 0.059 -1.794; C 1.636 1.789 2.024; C 0.850 1.576 0.785; N -0.457 1.331 0.734; C -1.240 1.292 1.955; H 2.703 1.720 1.828; H 1.352 1.092 2.810; H 1.419 2.802 2.380; H 1.299 1.904 -0.151; H 1.256 -0.039 0.185; H -1.347 2.309 2.335; H -2.228 0.910 1.711; H -0.818 0.656 2.737"}}, "rates": {"method": "Transition-state theory for this one path, with no tunnelling or recrossing. It's capped where the step or its reverse would outrun the collisions of hard spheres 5 Å across. It's the forward rate alone, in the high-pressure limit, so a small molecule at a reactor's pressure can be far slower, and a surface far faster. The rates aren't checked against measurements, and an error of 10 kJ/mol changes one 8-fold at 300 °C. The methods share their entropies, whose error can be tenfold too, and isn't in the spread.", "200 °C": {"log10_of_the_rate_per_s": {"ωB97M-V": -14.0, "PBE0-D3(BJ)": -13.3, "r²SCAN-D4": -12.7, "ωB97M(2)": -14.6, "CCSD(T)": -14.8}, "spread_across_methods_in_powers_of_ten": 2.1, "in_ωB97M-V": {"set_by": "the saddle", "ΔH_kJ_per_mol": 242, "log10_of_the_prefactor_of_exp(−ΔH/RT)_per_s": 12.7}}, "300 °C": {"log10_of_the_rate_per_s": {"ωB97M-V": -9.2, "PBE0-D3(BJ)": -8.7, "r²SCAN-D4": -8.2, "ωB97M(2)": -9.8, "CCSD(T)": -9.9}, "spread_across_methods_in_powers_of_ten": 1.7, "in_ωB97M-V": {"set_by": "the saddle", "ΔH_kJ_per_mol": 241, "log10_of_the_prefactor_of_exp(−ΔH/RT)_per_s": 12.8}}, "400 °C": {"log10_of_the_rate_per_s": {"ωB97M-V": -5.8, "PBE0-D3(BJ)": -5.4, "r²SCAN-D4": -5.0, "ωB97M(2)": -6.3, "CCSD(T)": -6.5}, "spread_across_methods_in_powers_of_ten": 1.5, "in_ωB97M-V": {"set_by": "the saddle", "ΔH_kJ_per_mol": 241, "log10_of_the_prefactor_of_exp(−ΔH/RT)_per_s": 12.9}}}, "species": [{"species": "BCl2(NEtMe)", "name": "dichloro(ethylmethylamino)borane", "formula": "C3H8BCl2N", "spin": "singlet", "starts_relaxed": {"by the learned potential": 32, "by DFT, until clearly higher": 1}, "in_PBE0-D3(BJ)": {"bonds_to_the_centre": [{"ligand": "Cl", "count": 2, "distances_Å": {"B–Cl": 1.769}, "bond_order": 1.11, "relaxed_force_constant_N_per_m": 322, "ligand's_intrinsic_charge_e": -0.12}, {"ligand": "NEtMe", "count": 1, "distances_Å": {"B–N": 1.387}, "bond_order": 1.32, "relaxed_force_constant_N_per_m": 669, "ligand's_intrinsic_charge_e": 0.03}], "angles_degrees": {"Cl–B–Cl": [117], "Cl–B–N": [121, 122]}, "centre's_charge_e": {"intrinsic": 0.21, "Bader": 2.11}, "dipole_moment_D": 3.2, "highest_filled_level_eV": -7.49, "orbital_gap_eV": 7.2, "zero_point_energy_kJ_per_mol": 312.5, "entropy_at_298_K_J_per_mol_K": 391, "strongest_harmonic_infrared_bands_[cm⁻¹,km/mol]": [[952, 228], [1165, 69], [1233, 85], [1549, 208], [3053, 57]], "atoms_Å": "B 0.000 0.000 0.000; Cl -1.708 -0.315 -0.334; Cl 1.055 0.223 -1.403; C 2.182 1.809 1.840; C 1.902 0.339 1.583; N 0.498 0.072 1.292; C -0.323 -0.061 2.478; H 3.234 1.955 2.092; H 1.584 2.195 2.667; H 1.958 2.399 0.951; H 2.505 -0.011 0.747; H 2.180 -0.259 2.455; H -0.245 0.833 3.102; H -1.365 -0.201 2.206; H 0.006 -0.919 3.070"}}, {"species": "BHCl2", "name": "dichloroborane", "formula": "HBCl2", "spin": "singlet", "starts_relaxed": {"by the learned potential": 16, "by DFT, until clearly higher": 3}, "in_PBE0-D3(BJ)": {"bonds_to_the_centre": [{"ligand": "H", "count": 1, "distances_Å": {"B–H": 1.186}, "bond_order": 0.95, "relaxed_force_constant_N_per_m": 395, "ligand's_intrinsic_charge_e": 0.03}, {"ligand": "Cl", "count": 2, "distances_Å": {"B–Cl": 1.734}, "bond_order": 1.27, "relaxed_force_constant_N_per_m": 369, "ligand's_intrinsic_charge_e": -0.05}], "angles_degrees": {"Cl–B–Cl": [121], "Cl–B–H": [120]}, "centre's_charge_e": {"intrinsic": 0.07, "Bader": 2.01}, "dipole_moment_D": 0.47, "highest_filled_level_eV": -9.27, "orbital_gap_eV": 7.47, "zero_point_energy_kJ_per_mol": 39.0, "entropy_at_298_K_J_per_mol_K": 268, "strongest_harmonic_infrared_bands_[cm⁻¹,km/mol]": [[745, 27], [783, 9], [911, 177], [1095, 256], [2697, 69]], "atoms_Å": "B 0.000 0.000 0.000; H -0.209 -0.085 -1.164; Cl 1.224 1.085 0.574; Cl -0.923 -0.961 1.110"}}, {"species": "MeN=CHMe", "name": "N-methylethanimine", "formula": "C3H7N", "smiles": "CC=NC", "spin": "singlet"}], "run_times": ["search over shapes, conformers and spins, with the learned potential OrbMol-v2, 3 runs (4 to 15 atoms): 22 to 77 s each on 4 vCPUs (AMD EPYC).", "PBE0-D3(BJ) relaxations and vibrations, in the DFT code (15 atoms): 90 s on 8 vCPUs (AMD EPYC).", "single points in four functionals, with PBE0's charges and bond orders, in the DFT code, 2 runs (15 atoms): 63 to 79 s each on 8 vCPUs (AMD EPYC).", "PBE0-D3(BJ) relaxations and vibrations, in the DFT code, 2 runs (4 to 11 atoms): 15 to 49 s each on 4 vCPUs (AMD EPYC).", "single points in four functionals, with PBE0's charges and bond orders, in the DFT code, 2 runs (4 to 11 atoms): 21 to 34 s each on 4 vCPUs (AMD EPYC).", "CCSD(T) in a triple-zeta basis, and MP2 in a quadruple-zeta one, in the DFT code, 2 runs (15 atoms): 88 to 108 s each on 16 vCPUs (AMD EPYC).", "CCSD(T) in a triple-zeta basis, and MP2 in a quadruple-zeta one, in the DFT code (4 atoms): 15 s on 4 vCPUs (AMD EPYC).", "CCSD(T) in a triple-zeta basis, and MP2 in a quadruple-zeta one, in the DFT code (11 atoms): 12 s on 8 vCPUs (AMD EPYC).", "search for the saddle point, with the learned potential OrbMol-v2 (15 atoms): 178 s on 4 vCPUs (AMD EPYC).", "PBE0-D3(BJ) saddle search and vibrations, in the DFT code (15 atoms): 84 s on 8 vCPUs (AMD EPYC)."]}